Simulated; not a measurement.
{"formula": "CoPtSbO6", "space_group": "P4_2nm", "property": "band gap and magnetic moments under pressure", "method": {"name": "r²SCAN+U (U = 2.3 eV on Co), from cells of slightly less and more volume with the shape and atoms relaxed, at 0 K", "program": "dft", "known_error": "In our tests of r²SCAN on nine mostly stiff crystals without moments, the gap's dE/d ln V was on average 1.0 eV from the measured one and its dE/dP 7 meV per GPa, though a soft crystal's error per GPa can be many times that, and those tests say nothing of a magnet's slopes."}, "notes": ["The slopes leave out spin–orbit coupling, which can change them.", "The remaining notes are on the crystal's structure and ground state.", "In our tests on oxides, the gap in r²SCAN with a U missed measured ones by 0.5 eV on average, and was about as often too wide as too narrow.", "r²SCAN+U can choose the wrong magnetic order, or give one to a crystal that really has none."], "structure": {"cell": {"a": 4.573, "c": 9.337}, "sites": [["Co", "2a", 0, 0, 0], ["Pt", "2a", 0, 0, 0.335], ["Sb", "2a", 0, 0, 0.6698], ["O", "4c", 0.1917, 0.1917, 0.1668], ["O", "4c", 0.1927, 0.1927, 0.8354], ["O", "4c", 0.1945, 0.1945, 0.503]], "relaxed_in": "r²SCAN+U (U = 2.3 eV on Co)", "starting_structure": "a guess, made by putting other elements into another crystal's structure, and relaxing or resizing it with learned potentials"}, "values": {"gap_slope_with_pressure_meV_per_GPa": 7.7, "gap_slope_with_log_volume_eV": -1.76, "least_direct_gap_slope_with_log_volume_eV": -1.78, "log_moment_slope_with_log_volume": 0.02, "hydrostatic_bulk_modulus_GPa": 227}, "ground_state": {"method": "r²SCAN+U", "program": "dft", "energy_above_hull_meV_per_atom": 12, "band_gap_eV": 0.83, "band_gap_with_spin_orbit_eV": 0.8, "magnetic_order": "antiferromagnetic", "kind_of_order_is_decided_in_this_method": false}, "notes_on_the_results": {"notes": ["With 2% less and more volume (steps of 0.02 in ln V), and the shape and atoms relaxed, in the same magnetic order, the pressure changes by +4.77 and −4.32 GPa, which is a bulk modulus of 227 GPa. Each 1% of volume changes a by 0.40% and c by 0.21%.", "The r²SCAN+U gap changes by +35 meV when squeezed and by −36 meV when stretched, so dE/d ln V is −1.76 eV and dE/dP is 7.7 meV per GPa.", "The least direct gap changes by +35 meV when squeezed and by −36 meV when stretched, so its dE/d ln V is −1.78 eV and its dE/dP is 7.8 meV per GPa.", "The integral of the spin density's size, which is 0.43 μB per atom, changes by −0.05% when squeezed and by +0.05% when stretched, so d ln m/d ln V is 0.02."]}, "run_times": {"this_property": ["r²SCAN+U relaxation in a fixed cell, 9 runs (36 atoms, 96 k-points, spin-polarised): from 73 s (2 steps) to 2.3 min (6 steps) on 16 vCPUs (AMD EPYC), summing to 17 min.", "r²SCAN+U single point with band energies, 3 runs (36 atoms, 96 k-points, bands at 47 k-points, spin-polarised): 78 s to 1.9 min each on 16 vCPUs (AMD EPYC), summing to 4.9 min.", "Together these used 5.7 vCPU-hours."]}}